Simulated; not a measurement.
{"formula": "PbMgSn2Cl8", "space_group": "P2/m", "property": "refractive index and optical absorption", "method": {"name": "r²SCAN with spin–orbit coupling, by independent particles, with the shift that would give HSE06's gap without the coupling, and without excitons, local fields or phonons", "program": "dft", "known_error": "In our tests it missed 15 measured gaps of compounds of Tl, Pb or Bi by 0.4 eV on average, mostly too low, and eight refractive indices were 4% too high."}, "notes": ["Each transition is smeared by 0.1 eV, which limits how well an onset is placed.", "In our tests on five halides of Tl or Pb, HSE06's gap with the coupling was 0.4 to 1.0 eV narrower than the measured one.", "The remaining notes are on the crystal's structure and ground state.", "Without spin–orbit coupling, the gap in r²SCAN+rVV10 of a halide of Tl or Pb is typically about 10% too narrow.", "With spin–orbit coupling a gap in r²SCAN+rVV10 is usually too narrow, so it needn't be nearer the real one than the gap without."], "structure": {"cell": {"a": 6.255, "b": 8.284, "c": 6.499, "beta": 90.34}, "sites": [["Pb", "1a", 0, 0, 0], ["Mg", "1b", 0, 0.5, 0], ["Sn", "2l", 0.5, 0.2644, 0.5], ["Cl", "2m", 0.2564, 0, 0.6369], ["Cl", "2n", 0.2241, 0.5, 0.6775], ["Cl", "4o", 0.2354, 0.279, 0.1436]], "relaxed_in": "r²SCAN+rVV10", "starting_structure": "a calculated one from the Alexandria database"}, "values": {"refractive_index_at_long_wavelengths": 2.05, "electronic_permittivity": 4.21, "refractive_index_at_589_nm": 2.15, "refractive_index_at_589_nm_by_polarisation": {"at 22° from c": 2.13, "at 22° from a": 2.14, "along b": 2.17}, "birefringence_at_long_wavelengths": 0.042, "birefringence_at_589_nm": 0.037, "abbe_number": 14, "onset_of_direct_absorption_at_1_per_μm_eV": 3.28, "onset_above_band_gap_eV": 0.12, "onset_of_direct_absorption_at_10_per_μm_eV": 3.62, "direct_absorption_at_589_nm_per_μm": 0, "efficiency_of_an_ideal_solar_cell_0.5_μm_thick_by_direct_absorption_percent": 2.3}, "ground_state": {"method": "r²SCAN+rVV10", "program": "dft", "energy_above_hull_meV_per_atom": 77, "magnetic_order": "none"}, "notes_on_the_results": {"notes": ["Every transition is moved up by 0.52 eV, which without the coupling would make the least direct gap 3.78 eV, as in HSE06. The coupling narrows r²SCAN's least direct gap by 0.57 eV, to 2.68 eV, which the shift makes 3.20 eV. It narrows r²SCAN's band gap by 0.48 eV, and the same change turns the 3.65 eV in HSE06 into 3.17 eV.", "Some polarisation reaches 1 per μm at 3.22 eV, and at 3.47 eV all of them do, a spread of 0.24 eV. The first polarisation lies at 17° from c and the last at 25° from a, 82° apart.", "Up to 10 eV, the mean ε₂, smoothed by 0.1 eV, has peaks of 1.3 at 3.7 eV, 4.4 at 4.6 eV and 6.6 at 5.8 eV.", "Sunlight (AM1.5G) offers 1.1 mA/cm² above the band gap of 3.17 eV, of which a film 500 nm thick on a mirror, with no reflection at its front, absorbs 0.9. With only the radiative loss of a perfect absorber with that gap, a film's efficiency would be 2.3%.", "Without the coupling, by the same functional and shift, absorption would reach 1 per μm at 3.83 eV, which is 0.18 eV above its band gap of 3.65 eV; the spread between polarisations would be 0.25 eV; the index at 589 nm would be 2.12; the Abbe number would be 16.7; a film's efficiency would be 0.2%."]}, "run_times": {"this_property": ["r²SCAN single point, 2 runs (12 atoms): 7 s (36 k-points) and 18 s (108 k-points) on 4 vCPUs.", "r²SCAN single point with band energies (12 atoms, 36 k-points, bands at 75 k-points): 10 s on 16 vCPUs (Intel Xeon).", "r²SCAN single point with band energies (12 atoms, 36 k-points, bands at 35 k-points): 16 s on 4 vCPUs (Intel Xeon).", "HSE06 single point with band energies (12 atoms, 20 k-points, bands at 9 k-points): 9 s on 16 vCPUs (AMD EPYC).", "r²SCAN+SOC single point with band energies (12 atoms, 36 k-points, with a search for the band edges over many further k-points): 9 s on 16 vCPUs (Intel Xeon).", "r²SCAN+SOC single point with independent-particle optics (12 atoms, 32 k-points, 864-point k-mesh for the optics, 230 bands): 5.3 min on 16 vCPUs (AMD EPYC).", "r²SCAN single point with independent-particle optics (12 atoms, 32 k-points, 864-point k-mesh for the optics, 115 bands): 33 s on 16 vCPUs (Intel Xeon).", "r²SCAN single point with independent-particle optics (12 atoms, 60 k-points, 115 bands, k·p interpolation between the k-points): 56 s on 4 vCPUs (Intel Xeon).", "Together these used 1.8 vCPU-hours."]}}